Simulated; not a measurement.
{"formula": "RbLa2NbO6", "space_group": "C2/m", "property": "electric field gradients and quadrupole couplings", "method": {"name": "r²SCAN", "program": "dft", "known_error": "In our tests on 74 crystals, 83 quadrupole couplings of various elements lay typically 10% from the measured ones, and within 25% four times in five, though small ones can be far off."}, "notes": ["The gradients are for atoms at rest. Vzz is the tensor's principal value of largest size. A coupling is the size of eQVzz/h, for the isotope's tabulated quadrupole moment Q (Stone, IAEA, INDC(NDS)-0833, 2021). A site's number counts its element's sites in the structure's order.", "The remaining notes are on the crystal's structure and ground state.", "In a wide-gap oxide of Ti, V, Nb, Ta, Mo or W, the gap in r²SCAN is typically 0 to 15% below the measured edge of absorption, by our tests."], "caution": "Some of these results are doubtful; see the notes after them.", "structure": {"cell": {"a": 12.926, "b": 5.825, "c": 8.966, "beta": 106.24}, "sites": [["Rb", "4i", 0.1182, 0, 0.4779], ["La", "4i", 0.1303, 0, 0.9306], ["La", "4i", 0.4125, 0, 0.7957], ["Nb", "4i", 0.3411, 0, 0.2928], ["O", "4g", 0, 0.2518, 0], ["O", "4i", 0.3303, 0, 0.4926], ["O", "8j", 0.0513, 0.2728, 0.7149], ["O", "8j", 0.2364, 0.2305, 0.1694]], "relaxed_in": "r²SCAN", "starting_structure": "a guess, made by putting other elements into another crystal's structure, and relaxing or resizing it with learned potentials"}, "values": {"sites": {"Rb": {"Vzz_1e21_V_per_m2": 6.06, "asymmetry": 0.33, "isotope": "87Rb", "quadrupole_coupling_size_MHz": 19.6, "highest_NQR_line_MHz": 9.96}, "La1": {"Vzz_1e21_V_per_m2": 3.05, "asymmetry": 0.65, "isotope": "139La", "quadrupole_coupling_size_MHz": 15.2, "highest_NQR_line_MHz": 3.11}, "La2": {"Vzz_1e21_V_per_m2": 5.83, "asymmetry": 0.76, "isotope": "139La", "quadrupole_coupling_size_MHz": 29.0, "highest_NQR_line_MHz": 5.84}, "Nb": {"Vzz_1e21_V_per_m2": 9.12, "asymmetry": 0.01, "Vzz_axis": "towards a neighbouring O", "isotope": "93Nb", "quadrupole_coupling_size_MHz": 70.5, "highest_NQR_line_MHz": 11.8}, "O1": {"Vzz_1e21_V_per_m2": -0.65, "asymmetry": 0.79, "isotope": "17O", "quadrupole_coupling_size_MHz": 0.405, "highest_NQR_line_MHz": 0.111}, "O2": {"Vzz_1e21_V_per_m2": 1.28, "asymmetry": 0.87, "isotope": "17O", "quadrupole_coupling_size_MHz": 0.79, "highest_NQR_line_MHz": 0.213}, "O3": {"Vzz_1e21_V_per_m2": 2.41, "asymmetry": 0.41, "isotope": "17O", "quadrupole_coupling_size_MHz": 1.49, "highest_NQR_line_MHz": 0.435}, "O4": {"Vzz_1e21_V_per_m2": -2.28, "asymmetry": 0.85, "isotope": "17O", "quadrupole_coupling_size_MHz": 1.41, "highest_NQR_line_MHz": 0.382}}}, "ground_state": {"method": "r²SCAN", "program": "dft", "energy_above_hull_meV_per_atom": 0, "magnetic_order": "none"}, "notes_on_the_results": {"notes": ["By Löwdin's projections, Nb's d orbitals hold 3.17 electrons, and dxy + dx²−y² − (dxz + dyz)/2 − dz² is −0.11, with z along the axis of Vzz. These counts move charge from anions to cations, so they compare only between sites with like neighbours, and to about 0.03 electron. A positive imbalance makes Vzz more positive, but uneven p orbitals, which aren't counted, often outweigh it.", "Where the asymmetry is near 1, Vzz's sign and axis say little."]}, "run_times": {"this_property": ["r²SCAN single point with electric field gradients (20 atoms, 147 k-points): 18 s on 16 vCPUs (Intel Xeon).", "r²SCAN single point (20 atoms, 147 k-points): 26 s on 16 vCPUs (Intel Xeon).", "Together these used 12 vCPU-minutes."]}}